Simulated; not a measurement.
{"series": "Quadrupole couplings: split H₂ molecules in amorphous In–Zn oxide (In:Zn = 1:3)", "what_changes": "the site", "about": "These values are gathered from the members' own records, and the series may have further members that aren't given here. A pair of members is compared in the methods that have both. The methods disagree on it if two put it in opposite orders, each by more than any stated margin, and it's otherwise too close to tell if one is within that margin. Signs are counted likewise. A percentage is null where the mean size is within the margin. Agreement between methods doesn't show that they're right.", "quantities": [{"quantity": "the size of ²H's C_Q at a hydroxyl's H at charge 0, in MHz", "methods_and_checks": ["Plane-wave PAW DFT in VASP 6.6.1, with the potentials In_d, Ga_d_GW, Zn, O and H, at 450 eV, in a periodic amorphous cell of about 72 metal atoms, made self-consistent at the one k-point (¼, ¼, ¼). Each run begins with a rough one in PBEsol, which in a charged cell gives a BRMIX warning, as it starts from neutral atoms. Every run is a single point at a structure that r²SCAN relaxed in our DFT code, in a cell that a learned potential had quenched. A defect's structure is a minimum from a search about one site. It needn't be the lowest there, nor its charge the stable one. The cell has one defect for about 100 O, and a uniform background cancels any charge. Its O are matched to the perfect film's by the least movement, which also names any vacant site, and a distance from the defect is from the nearest of that site and its H. r²SCAN and LAK are meta-GGAs, and HSE06 is a screened hybrid. A quadrupole coupling, as NMR sees it, is C_Q = eQV_zz/h, where V_zz is the largest principal value in size of the electric field gradient at the nucleus, with the atoms at rest and no spin. η is that tensor's asymmetry, from 0 to 1, and near 1 the sign of C_Q means little. Q is 2.85783 for ²H, −25.58 for ¹⁷O, 772 for ¹¹⁵In, 107 for ⁷¹Ga and 122 for ⁶⁷Zn, in mb (Pyykkö, Mol. Phys. 116, 1328, 2018), the last good to 8%. The cores are frozen, so their polarisation is left out. The atoms described are any H, any hydroxyl's O, the nearest metal to any H on metal and, where electrons are trapped, the nearby metal or pair of metals whose spheres gain most s electrons in r²SCAN. Beside an H, those must also match the metals that hold the electrons in our DFT code. If that leaves no O or no metal, the most changed one is added, which is that within 4 Å whose 1s level the defect moves most, up or down. In, Ga and Zn count as bonded to O within 2.65, 2.35 and 2.5 Å, and to H within 2.45, 2.2 and 2.25, and H to O within 1.3. Against PySCF's r²SCAN with all electrons in 11 small molecules, the gradients at In, Ga and Zn were on average 10 to 12% too small with the usual potentials, and 2 to 4% with semicore ones, which free the next s and p shells. With either they were about 4% too small at O, and 3% too large at H. In four cells of amorphous InGaZnO₄, semicore potentials raised In's by 10%, Ga's by 9% and Zn's by 4%. No value here is corrected for that. In five defects' cells with the usual potentials, a cutoff of 600 eV or four k-points moved an element's in r²SCAN by under 1% on average. No larger cell was tried, and no second code has repeated a film. Against seven measured couplings of Zn, Ga and O in crystalline oxides and hydroxides, r²SCAN's median miss was 20%, which misses our bar of 15%, LAK's 20% and HSE06's 18%. r²SCAN's were 20 to 26% too small at three Ga, 43% at the one Zn, and up to 17% too large at three O. With semicore potentials, which we tried afterwards, its median miss was 18%. We found none at In or H, or in a film."], "members": [{"member": "cell 1, site 149, H 153 (InZn)", "note": "Its form leaves a lasting rearrangement of the film.", "r²SCAN": 0.261, "LAK": 0.26, "HSE06": 0.262}, {"member": "cell 5, site 95, H 153 (Zn3)", "r²SCAN": 0.173, "LAK": 0.168, "HSE06": 0.172}], "agreement": {"margin": 0.002, "all methods": {"on_each_member's_sign": {"agree": 2, "disagree": 0}, "on_each_pair's_order": {"agree": 1, "disagree": 0}}, "LAK against r²SCAN": {"on_each_member's_sign": {"agree": 2, "disagree": 0}, "on_each_pair's_order": {"agree": 1, "disagree": 0}, "mean_difference": -0.003, "mean_absolute_difference_as_percent_of_the_mean_size": 1.4, "mean_absolute_difference_in_changes_between_members_as_percent_of_their_mean_size": 4.5}, "HSE06 against r²SCAN": {"on_each_member's_sign": {"agree": 2, "disagree": 0}, "on_each_pair's_order": {"agree": 1, "disagree": 0}, "mean_difference": 0.0, "mean_absolute_difference_as_percent_of_the_mean_size": 0.5, "mean_absolute_difference_in_changes_between_members_as_percent_of_their_mean_size": 2.3}}}, {"quantity": "the size of ²H's C_Q at an H on metal at charge 0, in MHz", "methods_and_checks": ["Plane-wave PAW DFT in VASP 6.6.1, with the potentials In_d, Ga_d_GW, Zn, O and H, at 450 eV, in a periodic amorphous cell of about 72 metal atoms, made self-consistent at the one k-point (¼, ¼, ¼). Each run begins with a rough one in PBEsol, which in a charged cell gives a BRMIX warning, as it starts from neutral atoms. Every run is a single point at a structure that r²SCAN relaxed in our DFT code, in a cell that a learned potential had quenched. A defect's structure is a minimum from a search about one site. It needn't be the lowest there, nor its charge the stable one. The cell has one defect for about 100 O, and a uniform background cancels any charge. Its O are matched to the perfect film's by the least movement, which also names any vacant site, and a distance from the defect is from the nearest of that site and its H. r²SCAN and LAK are meta-GGAs, and HSE06 is a screened hybrid. A quadrupole coupling, as NMR sees it, is C_Q = eQV_zz/h, where V_zz is the largest principal value in size of the electric field gradient at the nucleus, with the atoms at rest and no spin. η is that tensor's asymmetry, from 0 to 1, and near 1 the sign of C_Q means little. Q is 2.85783 for ²H, −25.58 for ¹⁷O, 772 for ¹¹⁵In, 107 for ⁷¹Ga and 122 for ⁶⁷Zn, in mb (Pyykkö, Mol. Phys. 116, 1328, 2018), the last good to 8%. The cores are frozen, so their polarisation is left out. The atoms described are any H, any hydroxyl's O, the nearest metal to any H on metal and, where electrons are trapped, the nearby metal or pair of metals whose spheres gain most s electrons in r²SCAN. Beside an H, those must also match the metals that hold the electrons in our DFT code. If that leaves no O or no metal, the most changed one is added, which is that within 4 Å whose 1s level the defect moves most, up or down. In, Ga and Zn count as bonded to O within 2.65, 2.35 and 2.5 Å, and to H within 2.45, 2.2 and 2.25, and H to O within 1.3. Against PySCF's r²SCAN with all electrons in 11 small molecules, the gradients at In, Ga and Zn were on average 10 to 12% too small with the usual potentials, and 2 to 4% with semicore ones, which free the next s and p shells. With either they were about 4% too small at O, and 3% too large at H. In four cells of amorphous InGaZnO₄, semicore potentials raised In's by 10%, Ga's by 9% and Zn's by 4%. No value here is corrected for that. In five defects' cells with the usual potentials, a cutoff of 600 eV or four k-points moved an element's in r²SCAN by under 1% on average. No larger cell was tried, and no second code has repeated a film. Against seven measured couplings of Zn, Ga and O in crystalline oxides and hydroxides, r²SCAN's median miss was 20%, which misses our bar of 15%, LAK's 20% and HSE06's 18%. r²SCAN's were 20 to 26% too small at three Ga, 43% at the one Zn, and up to 17% too large at three O. With semicore potentials, which we tried afterwards, its median miss was 18%. We found none at In or H, or in a film."], "members": [{"member": "cell 1, site 149, H 154 (Zn2)", "note": "Its form leaves a lasting rearrangement of the film.", "r²SCAN": 0.085, "LAK": 0.087, "HSE06": 0.089}, {"member": "cell 5, site 95, H 154 (Zn)", "r²SCAN": 0.053, "LAK": 0.054, "HSE06": 0.055}], "agreement": {"margin": 0.002, "all methods": {"on_each_member's_sign": {"agree": 2, "disagree": 0}, "on_each_pair's_order": {"agree": 1, "disagree": 0}}, "LAK against r²SCAN": {"on_each_member's_sign": {"agree": 2, "disagree": 0}, "on_each_pair's_order": {"agree": 1, "disagree": 0}, "mean_difference": 0.0015, "mean_absolute_difference_as_percent_of_the_mean_size": 2.2, "mean_absolute_difference_in_changes_between_members_as_percent_of_their_mean_size": 3.1}, "HSE06 against r²SCAN": {"on_each_member's_sign": {"agree": 2, "disagree": 0}, "on_each_pair's_order": {"agree": 1, "disagree": 0}, "mean_difference": 0.003, "mean_absolute_difference_as_percent_of_the_mean_size": 4.3, "mean_absolute_difference_in_changes_between_members_as_percent_of_their_mean_size": 6.2}}}, {"quantity": "the size of ¹⁷O's C_Q at a hydroxyl's O at charge 0, in MHz", "methods_and_checks": ["Plane-wave PAW DFT in VASP 6.6.1, with the potentials In_d, Ga_d_GW, Zn, O and H, at 450 eV, in a periodic amorphous cell of about 72 metal atoms, made self-consistent at the one k-point (¼, ¼, ¼). Each run begins with a rough one in PBEsol, which in a charged cell gives a BRMIX warning, as it starts from neutral atoms. Every run is a single point at a structure that r²SCAN relaxed in our DFT code, in a cell that a learned potential had quenched. A defect's structure is a minimum from a search about one site. It needn't be the lowest there, nor its charge the stable one. The cell has one defect for about 100 O, and a uniform background cancels any charge. Its O are matched to the perfect film's by the least movement, which also names any vacant site, and a distance from the defect is from the nearest of that site and its H. r²SCAN and LAK are meta-GGAs, and HSE06 is a screened hybrid. A quadrupole coupling, as NMR sees it, is C_Q = eQV_zz/h, where V_zz is the largest principal value in size of the electric field gradient at the nucleus, with the atoms at rest and no spin. η is that tensor's asymmetry, from 0 to 1, and near 1 the sign of C_Q means little. Q is 2.85783 for ²H, −25.58 for ¹⁷O, 772 for ¹¹⁵In, 107 for ⁷¹Ga and 122 for ⁶⁷Zn, in mb (Pyykkö, Mol. Phys. 116, 1328, 2018), the last good to 8%. The cores are frozen, so their polarisation is left out. The atoms described are any H, any hydroxyl's O, the nearest metal to any H on metal and, where electrons are trapped, the nearby metal or pair of metals whose spheres gain most s electrons in r²SCAN. Beside an H, those must also match the metals that hold the electrons in our DFT code. If that leaves no O or no metal, the most changed one is added, which is that within 4 Å whose 1s level the defect moves most, up or down. In, Ga and Zn count as bonded to O within 2.65, 2.35 and 2.5 Å, and to H within 2.45, 2.2 and 2.25, and H to O within 1.3. Against PySCF's r²SCAN with all electrons in 11 small molecules, the gradients at In, Ga and Zn were on average 10 to 12% too small with the usual potentials, and 2 to 4% with semicore ones, which free the next s and p shells. With either they were about 4% too small at O, and 3% too large at H. In four cells of amorphous InGaZnO₄, semicore potentials raised In's by 10%, Ga's by 9% and Zn's by 4%. No value here is corrected for that. In five defects' cells with the usual potentials, a cutoff of 600 eV or four k-points moved an element's in r²SCAN by under 1% on average. No larger cell was tried, and no second code has repeated a film. Against seven measured couplings of Zn, Ga and O in crystalline oxides and hydroxides, r²SCAN's median miss was 20%, which misses our bar of 15%, LAK's 20% and HSE06's 18%. r²SCAN's were 20 to 26% too small at three Ga, 43% at the one Zn, and up to 17% too large at three O. With semicore potentials, which we tried afterwards, its median miss was 18%. We found none at In or H, or in a film."], "members": [{"member": "cell 1, site 149, O 88 (InZn)", "note": "Its form leaves a lasting rearrangement of the film.", "r²SCAN": 5.78, "LAK": 6.03, "HSE06": 5.89}, {"member": "cell 5, site 95, O 119 (Zn3)", "r²SCAN": 3.11, "LAK": 3.28, "HSE06": 3.14}], "agreement": {"margin": 0.02, "all methods": {"on_each_member's_sign": {"agree": 2, "disagree": 0}, "on_each_pair's_order": {"agree": 1, "disagree": 0}}, "LAK against r²SCAN": {"on_each_member's_sign": {"agree": 2, "disagree": 0}, "on_each_pair's_order": {"agree": 1, "disagree": 0}, "mean_difference": 0.21, "mean_absolute_difference_as_percent_of_the_mean_size": 4.7, "mean_absolute_difference_in_changes_between_members_as_percent_of_their_mean_size": 3.0}, "HSE06 against r²SCAN": {"on_each_member's_sign": {"agree": 2, "disagree": 0}, "on_each_pair's_order": {"agree": 1, "disagree": 0}, "mean_difference": 0.07, "mean_absolute_difference_as_percent_of_the_mean_size": 1.6, "mean_absolute_difference_in_changes_between_members_as_percent_of_their_mean_size": 3.0}}}, {"quantity": "the size of ⁶⁷Zn's C_Q at the nearest metal to an H on metal at charge 0, in MHz", "methods_and_checks": ["Plane-wave PAW DFT in VASP 6.6.1, with the potentials In_d, Ga_d_GW, Zn, O and H, at 450 eV, in a periodic amorphous cell of about 72 metal atoms, made self-consistent at the one k-point (¼, ¼, ¼). Each run begins with a rough one in PBEsol, which in a charged cell gives a BRMIX warning, as it starts from neutral atoms. Every run is a single point at a structure that r²SCAN relaxed in our DFT code, in a cell that a learned potential had quenched. A defect's structure is a minimum from a search about one site. It needn't be the lowest there, nor its charge the stable one. The cell has one defect for about 100 O, and a uniform background cancels any charge. Its O are matched to the perfect film's by the least movement, which also names any vacant site, and a distance from the defect is from the nearest of that site and its H. r²SCAN and LAK are meta-GGAs, and HSE06 is a screened hybrid. A quadrupole coupling, as NMR sees it, is C_Q = eQV_zz/h, where V_zz is the largest principal value in size of the electric field gradient at the nucleus, with the atoms at rest and no spin. η is that tensor's asymmetry, from 0 to 1, and near 1 the sign of C_Q means little. Q is 2.85783 for ²H, −25.58 for ¹⁷O, 772 for ¹¹⁵In, 107 for ⁷¹Ga and 122 for ⁶⁷Zn, in mb (Pyykkö, Mol. Phys. 116, 1328, 2018), the last good to 8%. The cores are frozen, so their polarisation is left out. The atoms described are any H, any hydroxyl's O, the nearest metal to any H on metal and, where electrons are trapped, the nearby metal or pair of metals whose spheres gain most s electrons in r²SCAN. Beside an H, those must also match the metals that hold the electrons in our DFT code. If that leaves no O or no metal, the most changed one is added, which is that within 4 Å whose 1s level the defect moves most, up or down. In, Ga and Zn count as bonded to O within 2.65, 2.35 and 2.5 Å, and to H within 2.45, 2.2 and 2.25, and H to O within 1.3. Against PySCF's r²SCAN with all electrons in 11 small molecules, the gradients at In, Ga and Zn were on average 10 to 12% too small with the usual potentials, and 2 to 4% with semicore ones, which free the next s and p shells. With either they were about 4% too small at O, and 3% too large at H. In four cells of amorphous InGaZnO₄, semicore potentials raised In's by 10%, Ga's by 9% and Zn's by 4%. No value here is corrected for that. In five defects' cells with the usual potentials, a cutoff of 600 eV or four k-points moved an element's in r²SCAN by under 1% on average. No larger cell was tried, and no second code has repeated a film. Against seven measured couplings of Zn, Ga and O in crystalline oxides and hydroxides, r²SCAN's median miss was 20%, which misses our bar of 15%, LAK's 20% and HSE06's 18%. r²SCAN's were 20 to 26% too small at three Ga, 43% at the one Zn, and up to 17% too large at three O. With semicore potentials, which we tried afterwards, its median miss was 18%. We found none at In or H, or in a film."], "members": [{"member": "cell 1, site 149, Zn 32 (3 O and 1 H)", "note": "Its form leaves a lasting rearrangement of the film.", "r²SCAN": 34.0, "LAK": 34.9, "HSE06": 34.5}, {"member": "cell 5, site 95, Zn 53 (4 O and 1 H)", "r²SCAN": 26.2, "LAK": 26.9, "HSE06": 27.7}], "agreement": {"margin": 0.2, "all methods": {"on_each_member's_sign": {"agree": 2, "disagree": 0}, "on_each_pair's_order": {"agree": 1, "disagree": 0}}, "LAK against r²SCAN": {"on_each_member's_sign": {"agree": 2, "disagree": 0}, "on_each_pair's_order": {"agree": 1, "disagree": 0}, "mean_difference": 0.8, "mean_absolute_difference_as_percent_of_the_mean_size": 2.7, "mean_absolute_difference_in_changes_between_members_as_percent_of_their_mean_size": 2.6}, "HSE06 against r²SCAN": {"on_each_member's_sign": {"agree": 2, "disagree": 0}, "on_each_pair's_order": {"agree": 1, "disagree": 0}, "mean_difference": 1.0, "mean_absolute_difference_as_percent_of_the_mean_size": 3.3, "mean_absolute_difference_in_changes_between_members_as_percent_of_their_mean_size": 12.8}}}]}